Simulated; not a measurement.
{"material": "Fd-3m LaRh₂(111) on P6₃/mmc Nd(0001)", "family": "joints between two conductors", "design": {"substrate": "Nd", "film": "LaRh2", "fit": 1}, "method": "One abrupt interface between two stoichiometric slabs in vacuum, at 0 K, with the film strained to the substrate. Indices are on the axes of each space group's standard setting. Each crystal was relaxed beforehand in r²SCAN+rVV10 in VASP. The learned potential PET-MAD ranked its faces and endings, and with D3 chose the arrangement, and but for magnetic metals and some other magnets set the film's thinning and inner displacements and each slab's far face, which DFT holds as they are. r²SCAN+rVV10 in our DFT code (PAW, 480 eV, dipole correction) relaxed up to 6 Å on each side of the interface, and the same atoms of each slab alone, for up to three pairs of endings. The values are those of the pair with the highest work of separation less the cost of its two cuts, which is the potential's less what the bare slabs gain in DFT.", "check_against_measurements": {"summary": "The works were compared with published values for 30 pairs. The 6 pairs of solid elements, whose values rest on estimated surface energies, were 0.27 J/m² off (root mean square), but the 24 of a metal on a carbide, nitride or boride, mostly measured as liquid drops and then raised by 28% (the median by which the solid metals' calculated surface energies exceed their liquids' measured surface tensions), were 1.3 J/m² too high on average, and their differences hardly beat predicting none (1.15 against 1.26 J/m²). The work functions of 41 faces, nearly all of elements, were 0.31 eV off, and 0.11 eV too low on average. Works between other compounds, and the distance, are unchecked. About a fifth of the library was added after this comparison: most of its magnets, ordered alloys and semimetals, every crystal of over 24 atoms, and those with Pr, Nd or a noble gas.", "properties": {"work of separation": {"bar": "missed, with an error in a change of 1.18 J/m², against a bar of 0.45 and 1.44 for predicting no change", "least_change_taken_as_resolved": "1.45 J/m²"}, "contact potential": {"bar": "missed, with an error in a change of 0.41 eV, against a bar of 0.30 and 0.82 for predicting no change", "least_change_taken_as_resolved": "0.45 eV"}}}, "warnings": ["The 4f electrons of Nd are held in the core, as for a trivalent atom, by pslibrary's PAW files with an added f projector that was set by agreement with VASP.", "Nothing tests how far the two crystals would react in time, or whether this interface could be grown. Other faces, endings or oxygen contents can give very different values."], "caution": "Some of these results are doubtful; see the notes after them.", "substrate": {"formula": "Nd", "space_group": "P6_3/mmc", "lattice_lengths_A": [3.691, 3.691, 11.843], "face": "(0001)", "cells_in_the_ending": 1, "outer_planes_before_relaxing": "Nd, Nd at 3.0 Å", "bare_work_function_eV": 3.36}, "film": {"formula": "LaRh2", "space_group": "Fd-3m", "lattice_lengths_A": [7.628, 7.628, 7.628], "face": "(111)", "cells_in_the_ending": 1, "outer_planes_before_relaxing": "Rh, La at 0.6 Å, Rh₃ at 2.2 Å", "on_the_relaxed_bare_face": "each element's outermost atom lies at a depth of 0.0 Å for Rh and 0.2 Å for La", "note": "The lattice lengths are the unstrained crystal's, and the bare levels the strained film's.", "bare_work_function_eV": 2.99}, "fit": "4 cells of LaRh₂(111) on 9 of Nd(0001), with [01-1] along [11-20], in 106.2 Å² and 108 atoms; the film is strained by +2.6% and +2.6% in the plane and −2.3% along its normal", "values": {"work_of_separation_J_per_m2": 2.79, "shortest_distance_across_A": 2.56, "contact_potential_eV": -0.37}, "standard_errors": {}, "definitions": {"work_of_separation_J_per_m2": "The energy to part the interface into two relaxed slabs, with the film still strained.", "shortest_distance_across_A": "The shortest distance between an atom of the substrate and one of the film.", "contact_potential_eV": "The film's work function less the substrate's, on the bare faces that join."}, "search": ["the learned potential PET-MAD, with D3's dispersion, relaxed 32 placings of 2 pairs of endings, and has a work of separation of 2.98 J/m² for this one", "Nd ends, before relaxing and in one cell of its face, in Nd, Nd at 3.0 Å", "LaRh₂ ends, before relaxing and in one cell of its face, in Rh, La at 0.6 Å, Rh₃ at 2.2 Å", "the potential has no spin, and was given La in place of Nd"], "other_endings": ["in the same DFT with LaRh₂ ending in La, Rh₃ at 1.7 Å, which ranks 0.93 J/m² behind: contact potential −1.33 eV and work of separation 1.85 J/m², with a bare work function of 2.02 eV for LaRh₂ and Rh–Nd nearest across (its joined cell's furthest atom, of Nd, moved 1.82 Å; less sure, for a rearranged joined cell and a slab that may have changed form)"], "bonding": "shortest distance across 2.56 Å (Rh–Nd, the film's atom first); contacts within 1.17 times their covalent radii and 0.7 Å of both atoms' shortest: Rh–Nd 22.6 per nm² at 2.56–3.37 Å, La–Nd 7.5 per nm² at 3.38–3.89 Å", "structure": {"cell_A": [[11.072, 0.0, 0.0], [-5.536, 9.589, 0.0], [0.0, 0.0, 38.4]], "symbols": "Nd Nd Nd Nd Nd Nd Nd Nd Nd Nd Nd Nd Nd Nd Nd Nd Nd Nd Nd Nd Nd Nd Nd Nd Nd Nd Nd Nd Nd Nd Nd Nd Nd Nd Nd Nd La Rh Rh Rh La Rh La Rh Rh Rh La Rh La Rh Rh Rh La Rh La Rh Rh Rh La Rh La Rh Rh Rh La Rh La Rh Rh Rh La Rh La Rh Rh Rh La Rh La Rh Rh Rh La Rh La Rh Rh Rh La Rh La Rh Rh Rh La Rh La Rh Rh Rh La Rh La Rh Rh Rh La Rh", "substrate_atoms": 36, "positions_from_the_learned_potential_A": [[0.01, 2.12, 7.62], [-5.52, 9.58, 10.43], [1.98, 0.84, 13.56], [-4.25, 8.88, 18.38], [-1.83, 5.32, 7.62], [-1.83, 3.19, 10.43], [-0.18, 3.8, 13.47], [-1.54, 4.07, 18.34], [-3.68, 8.51, 7.62], [-3.68, 6.38, 10.43], [-1.51, 7.5, 13.04], [-2.89, 6.68, 16.15], [3.7, 2.12, 7.62], [-1.83, 9.58, 10.43], [6.07, 1.39, 13.21], [-0.77, 9.39, 15.76], [1.86, 5.32, 7.62], [1.86, 3.19, 10.43], [3.63, 4.26, 13.68], [1.86, 2.62, 16.33], [0.01, 8.51, 7.62], [0.02, 6.38, 10.43], [2.03, 7.71, 13.64], [0.34, 6.0, 15.68], [7.39, 2.12, 7.62], [1.86, 9.58, 10.43], [9.21, 0.99, 15.77], [1.18, 8.6, 18.4], [5.55, 5.32, 7.62], [5.55, 3.19, 10.43], [7.54, 4.44, 13.67], [6.06, 3.06, 16.42], [3.7, 8.51, 7.62], [3.71, 6.38, 10.43], [5.61, 7.65, 13.5], [4.11, 6.65, 16.32], [3.97, 4.0, 30.78], [-1.56, 8.76, 29.41], [2.57, 1.61, 29.4], [5.38, 1.61, 29.4], [3.98, 3.98, 27.63], [3.98, 0.79, 27.34], [1.21, 2.38, 26.78], [3.98, 2.39, 25.13], [2.59, 4.79, 25.13], [-2.95, 9.58, 25.12], [1.21, 2.42, 23.5], [3.99, 3.98, 22.97], [3.96, 0.78, 22.51], [3.99, 5.6, 20.87], [5.38, 3.18, 20.8], [2.59, 3.16, 20.86], [4.05, 1.28, 19.26], [4.03, 7.37, 18.63], [-4.33, 8.8, 30.78], [6.74, 3.96, 29.41], [5.34, 6.4, 29.4], [-2.92, 6.4, 29.4], [-4.33, 8.78, 27.63], [6.74, 5.58, 27.34], [3.98, 7.18, 26.78], [6.75, 7.19, 25.13], [5.36, 9.58, 25.13], [5.36, 4.79, 25.12], [3.96, 7.16, 23.5], [-4.29, 8.77, 22.97], [6.76, 5.59, 22.54], [1.22, 0.79, 20.87], [-2.94, 7.97, 20.71], [5.35, 7.98, 20.9], [6.37, 5.41, 19.31], [1.05, 2.33, 18.6], [-1.56, 4.0, 30.78], [3.98, 8.76, 29.41], [8.11, 1.61, 29.4], [-0.15, 1.61, 29.4], [-1.56, 3.98, 27.63], [9.51, 0.79, 27.34], [6.74, 2.38, 26.78], [9.52, 2.39, 25.13], [8.13, 4.79, 25.13], [2.59, 9.58, 25.12], [6.72, 2.39, 23.47], [-1.58, 4.02, 22.95], [9.51, 0.79, 22.68], [-1.58, 5.59, 20.69], [-0.17, 3.19, 20.88], [8.12, 3.18, 20.83], [9.49, 0.8, 19.51], [-1.59, 7.22, 18.32], [1.2, 8.8, 30.78], [1.21, 3.96, 29.41], [-0.2, 6.4, 29.4], [2.61, 6.4, 29.4], [1.21, 8.78, 27.63], [1.21, 5.58, 27.34], [-1.56, 7.18, 26.78], [1.22, 7.19, 25.13], [-0.18, 9.58, 25.13], [-0.18, 4.79, 25.12], [-1.57, 7.19, 23.39], [1.16, 8.76, 22.96], [1.17, 5.6, 22.47], [6.73, 0.79, 20.87], [2.58, 7.96, 20.87], [-0.21, 7.96, 20.74], [1.78, 5.24, 19.22], [6.98, 2.18, 18.49]], "relaxed_positions_A": [[0.01, 2.12, 7.62], [-5.52, 9.58, 10.43], [2.07, 0.94, 13.35], [-4.5, 8.86, 18.39], [-1.83, 5.32, 7.62], [-1.83, 3.19, 10.43], [-0.16, 3.84, 13.38], [-1.73, 3.94, 18.37], [-3.68, 8.51, 7.62], [-3.68, 6.38, 10.43], [-1.73, 7.35, 13.2], [-3.17, 6.59, 16.15], [3.7, 2.12, 7.62], [-1.83, 9.58, 10.43], [5.68, 1.23, 13.22], [-0.96, 9.32, 15.96], [1.86, 5.32, 7.62], [1.86, 3.19, 10.43], [3.5, 4.32, 13.62], [1.67, 2.43, 16.27], [0.01, 8.51, 7.62], [0.02, 6.38, 10.43], [1.83, 7.61, 13.5], [0.17, 5.9, 16.04], [7.39, 2.12, 7.62], [1.86, 9.58, 10.43], [8.76, 1.05, 15.77], [1.14, 8.56, 18.47], [5.55, 5.32, 7.62], [5.55, 3.19, 10.43], [7.37, 4.29, 13.51], [5.72, 3.12, 16.39], [3.7, 8.51, 7.62], [3.71, 6.38, 10.43], [5.54, 7.63, 13.53], [3.9, 6.7, 16.27], [3.84, 3.93, 30.82], [-1.69, 8.68, 29.44], [2.44, 1.53, 29.44], [5.25, 1.53, 29.44], [3.84, 3.91, 27.67], [3.84, 0.71, 27.37], [1.07, 2.31, 26.81], [3.85, 2.32, 25.17], [2.46, 4.71, 25.16], [-3.08, 9.5, 25.16], [1.11, 2.34, 23.55], [3.86, 3.88, 23.0], [3.84, 0.68, 22.52], [3.9, 5.54, 20.89], [5.25, 3.1, 20.8], [2.44, 3.1, 20.86], [3.9, 1.2, 19.27], [3.88, 7.35, 18.74], [-4.47, 8.72, 30.82], [6.61, 3.89, 29.44], [5.2, 6.33, 29.44], [-3.06, 6.32, 29.44], [-4.46, 8.7, 27.67], [6.61, 5.51, 27.37], [3.84, 7.1, 26.81], [6.62, 7.11, 25.17], [5.22, 9.51, 25.16], [5.22, 4.71, 25.16], [3.84, 7.07, 23.56], [-4.37, 8.67, 23.0], [6.64, 5.52, 22.53], [1.1, 0.72, 20.91], [-3.07, 7.89, 20.73], [5.26, 7.93, 20.94], [6.22, 5.36, 19.3], [0.84, 2.27, 18.69], [-1.7, 3.93, 30.82], [3.84, 8.68, 29.44], [7.97, 1.53, 29.44], [-0.29, 1.53, 29.44], [-1.7, 3.91, 27.67], [9.38, 0.71, 27.37], [6.61, 2.31, 26.81], [9.38, 2.32, 25.17], [7.99, 4.71, 25.16], [2.45, 9.5, 25.16], [6.59, 2.32, 23.52], [-1.73, 3.97, 22.98], [9.38, 0.73, 22.7], [-1.72, 5.56, 20.76], [-0.31, 3.15, 20.92], [7.98, 3.13, 20.82], [9.33, 0.76, 19.61], [-1.67, 7.11, 18.41], [1.07, 8.72, 30.82], [1.07, 3.89, 29.44], [-0.33, 6.33, 29.44], [2.48, 6.32, 29.44], [1.07, 8.7, 27.67], [1.07, 5.51, 27.37], [-1.7, 7.1, 26.81], [1.08, 7.11, 25.17], [-0.31, 9.51, 25.16], [-0.32, 4.71, 25.16], [-1.68, 7.09, 23.5], [0.98, 8.67, 23.0], [1.04, 5.52, 22.45], [6.6, 0.71, 20.91], [2.45, 7.88, 20.95], [-0.36, 7.88, 20.79], [1.76, 5.09, 19.16], [6.85, 2.06, 18.52]], "largest_force_eV_per_A": 0.071}, "notes_on_the_results": {"warnings": ["The joined cell has rearranged, moving an atom of Nd in Nd by 2.3 Å, and another search could end elsewhere.", "In the joined cell, through much of the slab of Nd, some distances between neighbours have changed by about 0.5 Å beyond any strain, so it may no longer have the structure that is named."]}, "run_times": ["structure search with the learned potential PET-MAD and D3 (108 atoms): 220 s on 16 vCPUs (Intel Xeon).", "r²SCAN+rVV10 relaxation of a slab in our DFT code, 2 runs (108 atoms): 509 to 1,485 s each on 16 vCPUs (AMD EPYC, Intel Xeon).", "r²SCAN+rVV10 single point of a slab in our DFT code (108 atoms): 234 s on 60 vCPUs (AMD EPYC).", "r²SCAN+rVV10 relaxation of a slab in our DFT code, 6 runs (36 to 108 atoms): 529 to 3,866 s each on 16 vCPUs (AMD EPYC, Intel Xeon).", "r²SCAN+rVV10 single point of a slab in our DFT code, 4 runs (36 to 108 atoms): 142 to 2,566 s each on 16 vCPUs (AMD EPYC)."]}